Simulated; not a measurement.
{"formula": "Ta2Mn3Ir", "space_group": "R-3m", "property": "magnetocrystalline anisotropy and orbital moments", "method": {"name": "r²SCAN with spin–orbit coupling, in the projected form, by second variation, summed by tetrahedra, without the spins' canting", "program": "dft", "known_error": "On 20 ferromagnetic metals in our tests, given their measured structures and orders, it had the measured easy direction for 16 and the anisotropy constant within a factor of two for 10, but another order can reverse its sign. r²SCAN has no unique form for spins that can tilt. On 60 random magnets with small cells, in the DFT code but with smearing, older PAW data and coarser k-meshes, the spin–orbit part in its multicollinear form, which we trust less, differed from the projected form's by a median of 21%, and had the other sign for 6."}, "notes": ["The anisotropy is for 0 K, and includes the dipolar energy. We haven't tested the orbital moments against measurements.", "The remaining notes are on the crystal's structure and ground state.", "A non-collinear magnetic order, of which none was calculated, may be lower.", "r²SCAN can give a metal moments that are too large, or that the real one lacks, and can choose the wrong order."], "caution": "Some of these results are doubtful; see the notes after them.", "values": {"anisotropy_constant_MJ_per_m3": 0.24, "anisotropy_energy_meV_per_magnetic_atom": 0.044, "easy_axis": "[0.50 1 −0.10]", "hard_axis": "[0.41 0.82 1]", "direction_is_clear_of_the_k_point_error": true, "orbital_moments_μB": {"spins along [0.50 1 −0.10]": {"Mn": 0.026}, "spins along a": {"Mn": 0.03}}}, "structure": {"cell": {"a": 4.953, "c": 12.506}, "sites": [["Ta", "6c", 0, 0, 0.3764], ["Mn", "9d", 0.5, 0, 0.5], ["Ir", "3a", 0, 0, 0]], "relaxed_in": "r²SCAN", "starting_structure": "a calculated one, made by putting other elements into a structure from the Materials Project or the Crystallography Open Database and relaxing it with the learned potential PET-OMat"}, "ground_state": {"method": "r²SCAN", "program": "dft", "energy_above_hull_meV_per_atom": 28, "magnetic_order": "antiferromagnetic"}, "notes_on_the_results": {"notes": ["In the calculated order, spins are opposed in 2/3 of the Mn–Mn pairs at 2.48 Å. The real crystal's pattern can be another.", "Spin–orbit coupling is added to the collinear state by second variation. In r²SCAN the spin moments within atomic spheres are Mn ±2.95 μB.", "The easiest direction is [0.50 1 −0.10]. Spins along a cost 0.044 meV per magnetic atom more, and along [0.41 0.82 1], the hardest, 0.869. The barrier between the first two is K = 0.24 MJ/m³, to within about 0.08 from the k-points and how they are summed. The order has less symmetry than the crystal, and this is for the domain whose spins are reversed by the shortest step along [110] and kept by that along a.", "In meV per magnetic atom, the energy along a less that along [0.50 1 −0.10] is made of −0.026 from spin–orbit coupling in second variation with smearing, +0.028 from removing the smearing and +0.042 from the dipolar fields between the atoms (without a sample's shape). Half the change in each element's spin–orbit energy is Ta +0.342, Mn −0.137, Ir −0.094. That splits what two elements cause together equally between them, and would add up to the first part if second order were exact. Here the shares add up to +0.110, which is far from it, so they are at best a rough guide to which element causes the anisotropy.", "Orbital moments are means over a site's atoms, projected on orthogonalised (Löwdin) atomic orbitals, in second variation, and positive where parallel to the atom's spin.", "The elements' parts nearly cancel, so second variation may be far off a self-consistent result.", "The dipolar part is summed over the spin density of the run without spin–orbit coupling. It leaves out each atom's field on itself, taking an atom to be all the points that lie nearest to it.", "In its projected form, r²SCAN sees the spin density only along the direction that is being tested, so a tilt of the spins away from that direction has no exchange field. Symmetry lets the spins cant when they lie along some of these directions. The projected form leaves out the energy of that canting, which can exceed the whole anisotropy, and reverse its sign.", "The finest k-mesh has 6,480 points. The directions' energies are summed on it by tetrahedra, which have no smearing but converge more slowly with the k-mesh. The density, the spin and orbital moments and the elements' shares have a Gaussian smearing of 0.1 eV. The PAW data and the cutoff, of 627 eV, are the defaults of the DFT code.", "The remaining notes are on the crystal's structure and ground state.", "In its magnetic order, a distortion strains the crystal by up to 0.6% and shifts atoms by up to 0.07 Å, which is averaged out in the structure that is given."]}, "run_times": {"this_property": ["r²SCAN single point (12 atoms, 240 k-points, spin-polarised): 58 s on 16 vCPUs (Intel Xeon).", "NumPy and SciPy, dipolar sum over the spin density: 4 s on 16 vCPUs (Intel Xeon).", "r²SCAN single point with force-theorem magnetic anisotropy, continued from the converged state, 2 runs (12 atoms, 240 k-points, spin-polarised): 6.8 min (1,920-point k-mesh for the non-self-consistent bands) and 20 min (6,480-point k-mesh for the non-self-consistent bands) on 16 vCPUs (Intel Xeon).", "Together these used 7.3 vCPU-hours."]}}